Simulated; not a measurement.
{"material": "amorphous Si₉₅B₅ oxynitride with 80% N", "nominal_atomic_percent": {"B": 2.07, "N": 46.81, "O": 11.7, "Si": 39.41}, "how_its_cells_were_made": "The learned potential PET-MAD-S 1.6 cooled 6 melts of about 100 atoms (starting temperature 3800 to 4200 K) at 100 to 120 K/ps, with its pressure corrected to DFT's, to 45% of their starting temperature, and then to 300 K in a few ps. VASP, in r²SCAN+rVV10 without spin, then relaxed each glass's atoms and volume at 0 K. Springs kept the hot anions from pairing. So fast a quench leaves more disorder than a real glass has, and the composition may really crystallise or unmix.", "cell": "Number 2 of 6. One cell's values scatter about the glass's.", "atoms_in_the_cell": {"B": 2, "N": 48, "O": 11, "Si": 40}, "structure": {"method": "A learned potential's quench, last relaxed in r²SCAN+rVV10 by our DFT code.", "cubic_cell_side_angstrom": 10.389, "positions_angstrom": {"B": [[7.62, 3.8, 7.61], [2.95, 7.16, 5.62]], "N": [[2.91, 8.74, 9.67], [3.02, 9.02, 3.17], [4.29, 7.63, 5.74], [2.42, 5.75, 5.54], [7.66, 5.78, 9.72], [5.74, 2.65, 4.62], [4.59, 0.8, 9.75], [1.94, 1.2, 3.32], [6.24, 5.56, 4.64], [8.04, 7.54, 3.85], [0.19, 3.17, 5.08], [4.79, 0.82, 2.5], [4.65, 6.11, 9.06], [1.35, 7.51, 1.56], [2.61, 4.08, 7.74], [4.67, 9.81, 7.69], [9.66, 1.46, 7.32], [0.23, 6.4, 7.62], [6.57, 6.87, 7.19], [4.63, 3.44, 2.04], [3.04, 2.92, 5.28], [1.53, 2.53, 1.0], [2.23, 1.08, 8.47], [1.06, 9.94, 1.34], [0.15, 7.89, 9.55], [0.55, 9.47, 7.36], [5.7, 7.95, 3.26], [1.78, 7.92, 5.79], [6.93, 0.2, 0.52], [9.22, 0.78, 9.89], [6.15, 7.91, 10.0], [4.18, 0.31, 5.1], [10.32, 4.9, 10.21], [4.6, 2.13, 7.36], [0.21, 8.89, 4.08], [2.25, 4.77, 1.73], [6.53, 9.18, 5.72], [9.5, 1.45, 2.17], [9.06, 8.03, 6.3], [1.34, 0.72, 5.78], [4.03, 6.92, 1.27], [2.23, 6.08, 9.8], [10.06, 4.23, 2.42], [8.19, 4.1, 3.82], [3.58, 3.49, 9.87], [8.14, 9.18, 8.36], [7.24, 2.12, 2.43], [7.89, 3.47, 6.26]], "O": [[8.28, 3.33, 0.62], [10.2, 6.05, 4.8], [7.03, 1.17, 8.08], [7.0, 5.99, 1.85], [8.66, 3.65, 8.48], [4.67, 9.22, 1.09], [4.66, 4.97, 6.38], [6.44, 4.33, 8.03], [8.64, 1.28, 4.88], [8.3, 8.17, 0.72], [7.55, 10.04, 3.24]], "Si": [[4.4, 7.59, 10.06], [0.98, 6.4, 6.12], [3.22, 2.58, 8.45], [5.44, 6.33, 5.97], [6.31, 5.88, 8.6], [3.33, 4.99, 9.07], [3.16, 4.38, 6.17], [5.24, 0.33, 0.9], [4.8, 9.33, 6.04], [4.47, 1.98, 5.64], [7.28, 6.9, 0.52], [5.44, 0.92, 8.23], [0.98, 9.43, 5.65], [2.47, 6.3, 1.14], [0.86, 0.74, 7.45], [1.34, 8.82, 2.68], [8.57, 0.64, 8.38], [0.79, 4.09, 1.16], [3.23, 3.42, 1.18], [1.31, 8.65, 0.18], [3.47, 0.27, 3.49], [7.48, 8.31, 6.9], [8.53, 3.36, 2.3], [6.87, 3.94, 4.92], [4.31, 8.22, 2.33], [5.51, 2.38, 2.87], [6.74, 6.54, 3.35], [6.92, 8.85, 4.07], [9.88, 4.44, 4.09], [1.61, 2.09, 4.79], [9.22, 2.38, 5.95], [8.73, 4.46, 9.86], [3.39, 10.17, 8.9], [0.63, 6.22, 9.29], [8.29, 1.26, 0.76], [8.27, 1.05, 3.35], [7.43, 9.14, 10.07], [0.93, 1.19, 1.85], [9.45, 7.7, 4.66], [10.01, 8.16, 7.9]]}}, "density": {"method": "The volume that VASP's r²SCAN+rVV10 gave after the learned potential's quench.", "known_error": "It was 4% from the measured density (root mean square) in 45 oxide glasses and dense films.", "g_per_cm3": 2.95}, "thermal_conductivity": {"method": "Calculated by the harmonic theory of Allen and Feldman, in r²SCAN+rVV10 without spin, by our plane-wave PAW DFT code. That relaxed the cell's atoms again at its volume, to 0.003 eV/Å, and found its force constants by perturbation theory, at 500 eV and Γ. They were interpolated to 4×4×4 wavevectors, with the long-ranged forces of the Born charges. A mode's diffusivity sums its couplings to the others by the heat flux, and we gave that sum's delta function a Gaussian's standard deviation of 1.8 meV, which is four spacings of the lower half of the modes. The modes have Bose–Einstein statistics, and the structure is frozen at every temperature. Anharmonicity, the long free paths of sound waves, any electrons' heat and a film's interfaces are left out.", "known_error": "It usually reads low, and it failed its check on films. For about 55 bulk oxide glasses at room temperature, it gave a median 0.8 of the measured value, and 0.65 to 1.1 for eight in ten. About a quarter of those were measured as diffusivities, which we multiplied by our own heat capacities. For 19 oxide and nitride films the median was 0.8 too, but that range was 0.5 to 1.6, and it predicted the changes between one laboratory's films no better than assuming none. In–Zn and In–Ga–Zn oxides read 0.45 to 0.75, and no oxide of Hf or Zr could be checked. Other temperatures are nearly unchecked, and the cold values can be much lower still, as Si₃N₄'s was at 100 K.", "cautions": ["Some of these results are doubtful; see the notes after them."], "at_300_k_w_per_m_k": 1.33, "along_x_y_and_z_at_300_k_w_per_m_k": [1.3, 1.3, 1.4], "by_temperature_w_per_m_k": {"100 K": 0.472, "150 K": 0.772, "200 K": 1.01, "250 K": 1.19, "300 K": 1.33, "400 K": 1.52, "500 K": 1.63, "600 K": 1.71}, "notes_on_the_results": {"cautions": ["In this cell, halving or doubling the Gaussian changes the value at 100 K by 13%."]}}, "dielectric_response": {"method": "Perturbation theory in r²SCAN+rVV10 by our DFT code, on a shifted 2×2×2 mesh, with the ions' part from the harmonic modes at Γ. One soft mode can dominate that part in a cell.", "known_error": "These weren't themselves checked against measurements. In 356 oxide cells both constants were a median 2% above those of a method in VASP, whose static constant erred by about 25% against measured oxides. That one was 1.6 to 1.8 times too high for five of nine films with much La or Zr, and only 0.4 to 0.6 of the four highest measured constants, those of Nb₂O₅, SrTa₂O₆, LaLuO₃ and a bismuth borate.", "electronic_dielectric_constant": 3.82, "static_dielectric_constant": 8.46, "mean_born_charges_e": {"B": 2.11, "N": -2.36, "O": -2.01, "Si": 3.28}}, "run_times": ["r²SCAN+rVV10 relaxation, perturbation theory with a field and Allen–Feldman sums in our DFT code (101 atoms): 309 s on 16 vCPUs (AMD EPYC)."]}